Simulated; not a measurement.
{"formula": "MnNi6As", "space_group": "P4/mmm", "property": "Bader charges", "method": {"name": "r²SCAN, with Bader's analysis of the density", "program": "our DFT code", "known_error": "In our tests on over 100 crystals, our DFT code's and VASP's mean charges of an element differed by 0.01 e in the median, and by about 0.3 e at most, in perchlorates, where our DFT code's match a calculation with all the electrons."}, "notes": ["A Bader charge is not an oxidation state: in a salt it's usually smaller, and in an alloy it also counts how the atoms share the space.", "Our own script averages the atoms' charges, and gives any maximum of the density on a bond between two like atoms of a non-metal or metalloid to those atoms.", "Electrons between the atoms, as in an electride, count as an atom's unless the density has a maximum there.", "The remaining notes are on the crystal's structure and ground state.", "r²SCAN can give a metal moments that are too large, or that the real one lacks, and can choose the wrong order."], "values": {"mean_charges_e": {"Mn": 0.69, "Ni": -0.08, "As": -0.2}, "mean_basin_volumes_Å3": {"Mn": 10.0, "Ni": 10.9, "As": 14.1}}, "structure": {"cell": {"a": 5.025, "c": 3.555}, "sites": [["Mn", "1a", 0, 0, 0], ["Ni", "2f", 0, 0.5, 0], ["Ni", "4k", 0.2493, 0.2493, 0.5], ["As", "1c", 0.5, 0.5, 0]], "relaxed_in": "r²SCAN", "starting_structure": "a calculated one from the Alexandria database"}, "ground_state": {"method": "r²SCAN", "program": "our DFT code", "energy_above_hull_meV_per_atom": 32, "magnetic_order": "ferromagnetic"}, "run_times": {"this_property": ["Our DFT code, r²SCAN single point with Bader charges (8 atoms, 980 k-points, spin-polarised): 1.7 min on 4 vCPUs (AMD EPYC)."]}}